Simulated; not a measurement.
{"formula": "Sr4MgRu3O12", "space_group": "Im-3m", "property": "Bader charges", "method": {"name": "r²SCAN, with Bader's analysis of the density", "program": "our DFT code", "known_error": "In our tests on over 100 crystals, our DFT code's and VASP's mean charges of an element differed by 0.01 e in the median, and by about 0.3 e at most, in perchlorates, where our DFT code's match a calculation with all the electrons."}, "notes": ["Sites are numbered by element in the order of the structure's list, and are given only where an element's atoms differ by 0.05 e or more.", "A range is over the atoms of one site, which the magnetic order or its distortion makes unlike.", "A Bader charge is not an oxidation state: in a salt it's usually smaller, and in an alloy it also counts how the atoms share the space.", "Our own script averages the atoms' charges, and gives any maximum of the density on a bond between two like atoms of a non-metal or metalloid to those atoms.", "Electrons between the atoms, as in an electride, count as an atom's unless the density has a maximum there.", "The remaining notes are on the crystal's structure and ground state.", "Without a U, r²SCAN can turn an insulating oxide or halide with moments into a metal.", "r²SCAN can give a metal moments that are too large, or that the real one lacks, and can choose the wrong order."], "caution": "The crystal's structure or ground state is in some doubt; see the notes after the results.", "structure": {"cell": {"a": 7.872}, "sites": [["Sr", "8c", 0.25, 0.25, 0.25], ["Mg", "2a", 0, 0, 0], ["Ru", "6b", 0, 0.5, 0.5], ["O", "12d", 0.25, 0, 0.5], ["O", "12e", 0.2573, 0, 0]], "relaxed_in": "r²SCAN", "starting_structure": "a calculated one from the Alexandria database"}, "values": {"mean_charges_e": {"Sr": 1.64, "Mg": 1.76, "Ru": 2.04, "O": -1.2}, "charges_of_unlike_sites_e": {"Ru": {"from": 1.95, "to": 2.08}, "O1": -1.16, "O2": -1.25}, "mean_basin_volumes_Å3": {"Sr": 15.8, "Mg": 4.3, "Ru": 9.6, "O": 12.3}}, "ground_state": {"method": "r²SCAN", "program": "our DFT code", "energy_above_hull_meV_per_atom": 41, "magnetic_order": "antiferromagnetic"}, "notes_on_the_results": {"notes": ["The remaining notes are on the crystal's structure and ground state.", "In its magnetic order, a distortion strains the crystal by up to 1.1% and shifts atoms by up to 0.03 Å, which is averaged out in the structure that is given.", "The ground state leaves out spin–orbit coupling, which is strong on Ru, and can change or remove the moments, and with them the order and any gap."]}, "run_times": {"this_property": ["Our DFT code, r²SCAN single point with Bader charges (40 atoms, 256 k-points, spin-polarised): 54 s on 16 vCPUs (AMD EPYC)."]}}